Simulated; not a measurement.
{"formula": "Cu2ZnGeTeS3", "space_group": "Cm", "property": "infrared spectrum", "method": {"name": "r²SCAN, from the harmonic vibrations at Γ and the Born charges", "program": "dft", "known_error": "In our tests of r²SCAN on 200 measured infrared and Raman lines of 41 crystals, half of the frequencies were within 1.6% and nine in ten within 7%, soft ones worst, but no intensity was compared with a measurement."}, "notes": ["By symmetry, the optical modes are 12A′ + 9A″, seen in both Raman and infrared spectra.", "Only a few kinds of bond are examined in naming a mode's motion, so it may also stretch others.", "The lines are at their harmonic, transverse frequencies. Stability away from Γ wasn't calculated. Intensities are areas, averaged over directions and for a mole of the formula as it's written. A relative one has the largest as 100. Brackets give the direction of the field that is absorbed. Only the main shares of the kinetic energy are given.", "The values leave out spin–orbit coupling.", "The remaining notes are on the crystal's structure and ground state.", "r²SCAN puts Cu's and Ag's filled d levels too high, so such a compound's gap is typically 0.6 to 1.1 eV too narrow, and can close."], "caution": "Some of these results are doubtful; see the notes after them.", "structure": {"cell": {"a": 7.785, "b": 7.657, "c": 6.694, "beta": 124.89}, "sites": [["Cu", "4b", 0, 0.2198, 0], ["Zn", "2a", 0.4911, 0, 0.457], ["Ge", "2a", 0.9678, 0, 0.4671], ["Te", "2a", 0.3682, 0, 0.7469], ["S", "2a", 0.8589, 0, 0.7168], ["S", "4b", 0.3564, 0.2598, 0.2177]], "relaxed_in": "r²SCAN", "starting_structure": "a calculated one from the Open Quantum Materials Database"}, "values": {"infrared_active_lines": 21, "strongest_line_cm-1": 351, "its_intensity_km_per_mol": 288, "total_intensity_km_per_mol": 1697, "highest_polar_longitudinal_frequency_cm-1": 364, "lines": [{"frequency_cm-1": 72, "symmetry": "A″ (∥ b)", "relative_intensity": 0, "raman_active": true, "kinetic_energy": "Zn 34%, Cu 25%, Te 16%"}, {"frequency_cm-1": 73, "symmetry": "A′ (⊥ b)", "relative_intensity": 2, "raman_active": true, "kinetic_energy": "Cu 49%, Te 20%, Zn 18%"}, {"frequency_cm-1": 85, "symmetry": "A″ (∥ b)", "relative_intensity": 0, "raman_active": true, "kinetic_energy": "Cu 84%"}, {"frequency_cm-1": 95, "symmetry": "A′ (⊥ b)", "relative_intensity": 0, "raman_active": true, "kinetic_energy": "Cu 48%, Te 25%"}, {"frequency_cm-1": 103, "symmetry": "A′ (⊥ b)", "relative_intensity": 0, "raman_active": true, "kinetic_energy": "Zn 44%, Ge 29%"}, {"frequency_cm-1": 109, "symmetry": "A″ (∥ b)", "relative_intensity": 1, "raman_active": true, "kinetic_energy": "Cu 70%"}, {"frequency_cm-1": 145, "symmetry": "A′ (⊥ b)", "relative_intensity": 3, "raman_active": true, "kinetic_energy": "Cu 71%, Te 19%"}, {"frequency_cm-1": 163, "symmetry": "A″ (∥ b)", "relative_intensity": 12, "raman_active": true, "kinetic_energy": "Cu 36%, Zn 32%, Ge 21%"}, {"frequency_cm-1": 171, "symmetry": "A″ (∥ b)", "relative_intensity": 3, "raman_active": true, "kinetic_energy": "Te 48%, Cu 41%"}, {"frequency_cm-1": 171, "symmetry": "A′ (⊥ b)", "relative_intensity": 9, "raman_active": true, "kinetic_energy": "Cu 38%, Zn 31%, Ge 19%"}, {"frequency_cm-1": 185, "symmetry": "A′ (⊥ b)", "relative_intensity": 23, "raman_active": true, "kinetic_energy": "Te 42%, Zn 38%"}, {"frequency_cm-1": 228, "symmetry": "A′ (⊥ b)", "relative_intensity": 1, "raman_active": true, "kinetic_energy": "Ge 48%, Te 32%, S 16%"}, {"frequency_cm-1": 254, "symmetry": "A′ (⊥ b)", "relative_intensity": 52, "raman_active": true, "kinetic_energy": "S 76%, Cu 20%", "motion": "stretches Cu–S"}, {"frequency_cm-1": 255, "symmetry": "A″ (∥ b)", "relative_intensity": 97, "raman_active": true, "kinetic_energy": "S 85%", "motion": "stretches Cu–S"}, {"frequency_cm-1": 269, "symmetry": "A″ (∥ b)", "relative_intensity": 48, "raman_active": true, "kinetic_energy": "S 89%", "motion": "stretches Cu–S"}, {"frequency_cm-1": 288, "symmetry": "A′ (⊥ b)", "relative_intensity": 26, "raman_active": true, "kinetic_energy": "S 91%"}, {"frequency_cm-1": 299, "symmetry": "A′ (⊥ b)", "relative_intensity": 63, "raman_active": true, "kinetic_energy": "S 80%"}, {"frequency_cm-1": 299, "symmetry": "A″ (∥ b)", "relative_intensity": 2, "raman_active": true, "kinetic_energy": "S 91%", "motion": "stretches Cu–S"}, {"frequency_cm-1": 319, "symmetry": "A′ (⊥ b)", "relative_intensity": 51, "raman_active": true, "kinetic_energy": "S 82%, Ge 17%", "motion": "stretches Ge–S"}, {"frequency_cm-1": 322, "symmetry": "A″ (∥ b)", "relative_intensity": 94, "raman_active": true, "kinetic_energy": "S 75%, Ge 25%", "motion": "stretches Ge–S"}, {"frequency_cm-1": 351, "symmetry": "A′ (⊥ b)", "relative_intensity": 100, "raman_active": true, "kinetic_energy": "S 73%, Ge 27%", "motion": "stretches Ge–S"}]}, "ground_state": {"method": "r²SCAN", "program": "dft", "energy_above_hull_meV_per_atom": 52, "magnetic_order": "none"}, "notes_on_the_results": {"notes": ["The second strongest line, at 255 cm⁻¹, is 97% as strong as the strongest, so a small error could make them change places.", "The Born charges, as means over directions and each element's atoms, are 0.74 for Cu, 2.19 for Zn, 2.82 for Ge, −0.95 for Te and −1.85 for S. A line's dipole needn't follow from the mean Born charges, since their principal values run from 1.70 to 2.48 for Zn, from −1.62 to −0.34 for Te and from −2.83 to −1.10 for S."]}, "run_times": {"this_property": ["r²SCAN DFPT Γ-point phonons, permittivity and Born charges with their ground state (8 atoms, 245 k-points, further k-points of its own for the field's response): 3.0 min on 16 vCPUs (AMD EPYC)."]}}